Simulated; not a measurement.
{"formula": "Zr3FeAl3Sn2", "space_group": "P-62m", "property": "Mössbauer parameters", "of": {"nucleus": "119Sn"}, "method": {"name": "r²SCAN", "program": "dft", "known_error": "In our tests its isomer shifts missed 27 measured ones by 0.12 mm/s on average, and its splittings were typically a quarter off, and too large for tin(II)."}, "notes": ["The parameters are for atoms at rest. Velocities are for the γ ray of 23.87 keV. The splitting has the sign of eQVzz, for the excited level's tabulated quadrupole moment Q of −132 mb (Stone, IAEA, INDC(NDS)-0833, 2021).", "The hyperfine field rests on the calculated magnetic order, leaves out its orbital and dipolar parts, and isn't given as a value. At Sb in Pd₂MnSb it was 15% too large (Phys. Rev. C 13, OSTI 7362589).", "The isomer shift is against CaSnO₃ or SnO₂, from the density at the nucleus by a straight line that is fitted to the measured shifts of 27 sites. How well it ranks similar crystals hasn't been tested.", "Spin–orbit coupling is left out, which can move the gradients at and beside Sn. In our tests it moved some heavy elements' by next to nothing, and Bi's in Bi₂Se₃ by over half.", "The gradients are those of the magnetic state, whose order, uneven filling of the orbitals or slight distortion can give a site a gradient or an asymmetry that the structure's symmetry forbids.", "The remaining notes are on the crystal's structure and ground state.", "r²SCAN puts the magnetic metals Cr, Fe and Co too low in energy beside many of their compounds, so one that has been made can seem unstable, most of all where that element is among its competing phases.", "r²SCAN can give a metal moments that are too large, or that the real one lacks, and can choose the wrong order."], "values": {"sites": {"Sn": {"isomer_shift_mm_per_s": 1.61, "quadrupole_splitting_mm_per_s": 0.64, "Vzz_1e21_V_per_m2": -7.68, "asymmetry": 0, "Vzz_axis": "along c", "contact_hyperfine_field_T": null}}}, "structure": {"cell": {"a": 7.003, "c": 4.036}, "sites": [["Zr", "3f", 0.37, 0, 0], ["Fe", "1a", 0, 0, 0], ["Al", "3g", 0.7762, 0, 0.5], ["Sn", "2d", "1/3", "2/3", 0.5]], "relaxed_in": "r²SCAN", "starting_structure": "a calculated one from the Alexandria database"}, "ground_state": {"method": "r²SCAN", "program": "dft", "energy_above_hull_meV_per_atom": 94, "magnetic_order": "antiferromagnetic"}, "notes_on_the_results": {"notes": ["At Sn the calculation gives a contact hyperfine field of zero.", "By Löwdin's projections, Sn's valence shell holds 1.22 s and 3.08 p electrons, of which the p orbital along the axis of Vzz holds 1.11 electrons, and the two across it 0.99 each on average. These counts move charge from anions to cations, so they compare only between sites with like neighbours, and to about 0.03 electron. In our tests an imbalance of under 0.2 electron followed the gradient poorly. In a few test crystals an s electron was worth about +3.6 mm/s of shift, and a p electron −0.4."]}, "run_times": {"this_property": ["r²SCAN single point with electric field gradients, 2 runs (18 atoms, spin-polarised): 54 s (294 k-points) and 2.2 min (648 k-points) on 16 vCPUs (Intel Xeon).", "r²SCAN single point (18 atoms, 288 k-points, spin-polarised): 77 s on 16 vCPUs (Intel Xeon).", "Together these used 71 vCPU-minutes."]}}